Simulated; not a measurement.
{"formula": "Y2Au2Sn", "space_group": "P4/mbm", "property": "band gap", "method": {"name": "HSE06, without phonons or spin–orbit coupling", "program": "dft", "known_error": "In our tests HSE06 closed several narrow gaps, of up to 0.3 eV, and an optical one of 0.75 eV. A zero can also be false where the real crystal has a lower symmetry."}, "structure": {"cell": {"a": 7.86, "c": 3.794}, "sites": [["Y", "4g", 0.1703, 0.6703, 0], ["Au", "4h", 0.3727, 0.8727, 0.5], ["Sn", "2b", 0, 0, 0.5]], "relaxed_in": "r²SCAN", "starting_structure": "a calculated one from the Open Quantum Materials Database"}, "values": {"band_gap_eV": 0.0, "band_gap_with_spin_orbit_eV": null}, "ground_state": {"method": "r²SCAN", "program": "dft", "energy_above_hull_meV_per_atom": 40, "band_gap_eV": 0.0, "band_gap_with_spin_orbit_eV": 0.0, "magnetic_order": "none"}, "notes_on_the_results": {"notes": ["HSE06 with spin–orbit coupling wasn't run, since so plain a metal would have no gap with it either."]}, "run_times": {"this_property": ["HSE06 single point with band energies (10 atoms, 64 k-points, bands at 4 k-points): 28 s on 16 vCPUs (AMD EPYC)."]}}